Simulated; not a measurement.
{"formula": "Sc4IrAg", "space_group": "F-43m", "property": "Bader charges", "method": {"name": "r²SCAN, with Bader's analysis of an all-electron density by linearised augmented plane waves (LAPW), on the structure that was relaxed by PAW", "program": "The DFT code, after a first analysis in the DFT code", "known_error": "LAPW is used since a first analysis by PAW showed a very flat density between the atoms. There a small change of the density can create, remove or multiply the electrons outside the atoms, and the DFT code warns that even a small error or strain can change an atom's charge by over 1 e. We give no figure for LAPW's own error, and these values are for one functional, one volume and one k-mesh, and for its default basis. A larger basis can still change or remove a faint maximum."}, "notes": ["Sites are numbered by element in the order of the structure's list, and are given only where an element's atoms differ by 0.05 e or more.", "A Bader charge is not an oxidation state: in a salt it's usually smaller, and in an alloy it also counts how the atoms share the space.", "Our own script averages the atoms' charges, and gives any maximum of the density on a bond between two like atoms of a non-metal or metalloid to those atoms.", "Electrons between the atoms, as in an electride, count as an atom's unless the density has a maximum there.", "The values leave out spin–orbit coupling."], "values": {"mean_charges_e": {"Sc": 1.24, "Ir": -3.02, "Ag": -1.74}, "charges_of_unlike_sites_e": {"Sc1": 1.43, "Sc2": 1.01, "Sc3": 1.33}, "mean_basin_volumes_Å3": {"Sc": 14.4, "Ir": 35.1, "Ag": 30.0}, "electrons_outside_the_atoms_per_formula_unit": 0.18}, "structure": {"cell": {"a": 12.586}, "sites": [["Sc", "16e", 0.1075, 0.1075, 0.1075], ["Sc", "24f", 0.313, 0, 0], ["Sc", "24g", 0.5627, 0.25, 0.25], ["Ir", "16e", 0.8948, 0.8948, 0.8948], ["Ag", "16e", 0.3329, 0.3329, 0.3329]], "relaxed_in": "r²SCAN", "starting_structure": "a calculated one from the Alexandria database"}, "ground_state": {"method": "r²SCAN", "program": "dft", "energy_above_hull_meV_per_atom": 27, "magnetic_order": "none"}, "notes_on_the_results": {"notes": ["The density has maxima away from the nuclei, whose 0.18 electrons per formula unit belong to no atom.", "Those maxima are faint: on the way to a nearby nucleus the density falls by at most 0.56%. The charges of a formula unit's atoms add up to the electrons outside the atoms, and so depend on them too.", "Without the faint maxima, the charge of one of Sc's sites would be about 0.12 e lower, by a rough estimate that shares each maximum equally among its nearest atoms.", "No other run in this record confirms LAPW's figures."]}, "run_times": {"this_property": ["r²SCAN single point with Bader charges (24 atoms, 6×6×6 k-mesh): 48 s on 16 vCPUs (Intel Xeon).", "r²SCAN all-electron LAPW single point with Bader charges (24 atoms, 6×6×6 k-mesh): 7.6 min on 4 vCPUs (Intel Xeon).", "Together these used 43 vCPU-minutes."]}}